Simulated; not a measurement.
{"formula": "RbAg2PSe2S2", "space_group": "C2", "property": "effective masses", "method": {"name": "r²SCAN+rVV10 without spin–orbit coupling or phonons, as the bare bands' conductivity masses, averaged over each edge's carriers at 300 K", "program": "The DFT code and BoltzTraP2 26.3.1", "known_error": "In our tests against HSE06 with spin–orbit coupling, r²SCAN's mean masses were 8% off for the electrons of 12 semiconductors and 13% off for the holes of nine, which were mostly too light."}, "notes": ["A carrier's mass is the harmonic mean over directions.", "The distance to the next band is the least at one k-point, among the states within 0.1 eV of the edge.", "Coordinates of k are in the reciprocal axes of the conventional cell.", "The remaining notes are on the crystal's structure and ground state.", "r²SCAN+rVV10 puts Cu's and Ag's filled d levels too high, so such a compound's gap is typically 0.6 to 1.1 eV too narrow, and can close."], "caution": "The crystal's structure or ground state is in some doubt; see the notes after the results.", "structure": {"cell": {"a": 10.39, "b": 6.723, "c": 6.894, "beta": 126.72}, "sites": [["Rb", "2a", 0, 0, 0], ["Ag", "4c", 0.309, 0.413, 0.3135], ["P", "2b", 0, 0.4192, 0.5], ["Se", "4c", 0.1155, 0.6073, 0.8292], ["S", "4c", 0.1686, 0.2477, 0.5126]], "relaxed_in": "r²SCAN+rVV10", "starting_structure": "a calculated one from the Open Quantum Materials Database"}, "values": {"electron_mass_mₑ": 0.27, "electron_masses_by_direction_mₑ": {"along b": 0.22, "at 14° from c": 0.26, "at 14° from the normal to the bc plane": 0.37}, "electron_density_of_states_mass_mₑ": 0.27, "effective_density_of_conduction_states_at_300_K_per_cm3": 3.5e+18, "conduction_bottom_at": "Γ", "distance_to_the_next_conduction_band_eV": 1.47, "hole_mass_mₑ": 0.47, "hole_masses_by_direction_mₑ": {"at 3° from the normal to the ab plane": 0.31, "along b": 0.45, "at 3° from a": 1.0}, "hole_density_of_states_mass_mₑ": 0.5, "effective_density_of_valence_states_at_300_K_per_cm3": 9e+18, "valence_top_at": "zone-boundary point k = (1, 0, 0)", "distance_to_the_next_valence_band_eV": 0.9}, "ground_state": {"method": "r²SCAN+rVV10", "program": "dft", "energy_above_hull_meV_per_atom": 8, "magnetic_order": "none"}, "notes_on_the_results": {"notes": ["The remaining notes are on the crystal's structure and ground state.", "The crystal's relaxation moved far from the starting structure."]}, "run_times": {"this_property": ["r²SCAN+rVV10 single point with band energies, 5 runs (8 atoms, 48 k-points): from 8 s (bands at 88 k-points) to 15 s (bands at 270 k-points) on 16 vCPUs (Intel Xeon), summing to 57 s.", "BoltzTraP2, band interpolation and Boltzmann transport (8 atoms, 2 bands, 587 irreducible k-points): 7 s on 4 vCPUs (Intel Xeon).", "Together these used 16 vCPU-minutes."]}}